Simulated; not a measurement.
{"formula": "Pb2SnGeS5", "space_group": "Cmc2_1", "property": "orbital make-up of the electronic states", "method": {"name": "r²SCAN+rVV10, with Löwdin's projections of the states", "program": "our DFT code", "known_error": "In our tests on 61 crystals, our DFT code and VASP agreed within 0.05 eV on a centre and 1 point on a share nine times in ten, but another choice of orbitals often changes a share by 10 to 60% of itself, and typically moves a centre by 0.1 eV, or by 0.3 for an early metal's d and 0.7 for a metal's p."}, "notes": ["Our DFT code projects the states on free atoms' orbitals, made orthogonal by Löwdin's method, and our own script averages over energy, so counts and shares are approximate.", "A shell's centre is the mean energy of the middle 80% of its filled states, over all its element's atoms, and its marks are the means around their 10% and 90% points. Its count includes its share of the bonds, so a formally empty shell has one too.", "Energies are from the Fermi level, and states are counted down to −17 eV. A shell may have gaps between its marks, so its centre is a mean and needn't be a level. Weight in a distant band can pull a mark far out, and the centre too.", "Densities of states are of both spins, and are converged to about 5%, except beside narrow peaks and in dips. Those at the Fermi level are averaged over about 0.1 eV, so beside a steep edge they take in its tail.", "The rest of the states lies in shells that aren't named, such as most elements' outer s, or in no orbital, as between the atoms.", "These states are calculated without spin–orbit coupling, which would split Pb 6p and Sn 5p."], "caution": "The crystal's structure or ground state is in some doubt; see the notes after the results.", "values": {"filled_shells": {"Pb 6s": {"electrons_per_atom": 1.9, "centre_eV": -7.39, "lower_mark_eV": -9.5, "upper_mark_eV": -1.9}, "Pb 6p": {"electrons_per_atom": 1.5, "centre_eV": null, "lower_mark_eV": null, "upper_mark_eV": -1.7}, "Sn 5s": {"electrons_per_atom": 1.8, "centre_eV": -5.32, "lower_mark_eV": -9.7, "upper_mark_eV": -0.4}, "Sn 5p": {"electrons_per_atom": 1.7, "centre_eV": null, "lower_mark_eV": null, "upper_mark_eV": -1.1}, "Ge 4s": {"electrons_per_atom": 1.3, "centre_eV": -10.55, "lower_mark_eV": -15.1, "upper_mark_eV": -6.3}, "Ge 4p": {"electrons_per_atom": 2.2, "centre_eV": null, "lower_mark_eV": null, "upper_mark_eV": -3.3}, "S 3p": {"electrons_per_atom": 4.6, "centre_eV": -3.03, "lower_mark_eV": -6.4, "upper_mark_eV": -1.3}}, "states_at_the_fermi_level_per_eV_per_atom": 0.039, "mean_states_per_eV_per_atom_in_ranges_from_the_fermi_level": {"−1.5 to 0 eV": 0.32, "−0.3 to 0 eV": 0.22, "0 to 0.3 eV": 0.019, "0 to 1.5 eV": 0.071}, "shares_at_the_fermi_level_percent": {"S 3p": 56, "Sn 5s": 19, "Sn 5p": 7, "Pb 6p": 5, "Ge 4p": 3, "Pb 6s": 3, "Ge 4s": 2, "the rest": 4}, "states_at_the_fermi_level_per_eV_per_atom_of_its_element": {"Pb 6s": 0.005, "Pb 6p": 0.009, "Sn 5s": 0.068, "Sn 5p": 0.025, "Ge 4s": 0.008, "Ge 4p": 0.011, "S 3p": 0.039}}, "structure": {"cell": {"a": 3.879, "b": 18.011, "c": 12.559}, "sites": [["Pb", "4a", 0, 0.1322, 0], ["Pb", "4a", 0, 0.128, 0.3374], ["Sn", "4a", 0, 0.1942, 0.7076], ["Ge", "4a", 0, 0.4588, 0.0561], ["S", "4a", 0, 0.0069, 0.6507], ["S", "4a", 0, 0.2825, 0.3534], ["S", "4a", 0, 0.3348, 0.6704], ["S", "4a", 0, 0.3397, 0.0186], ["S", "4a", 0, 0.4769, 0.4094]], "relaxed_in": "r²SCAN+rVV10", "starting_structure": "a calculated one from the Alexandria database"}, "ground_state": {"method": "r²SCAN+rVV10", "program": "our DFT code", "energy_above_hull_meV_per_atom": 49, "magnetic_order": "none"}, "notes_on_the_results": {"notes": ["Part of Pb 6p lies far down, among the s bands, which pull its lower mark down to −13.2 eV, and can pull its centre too, which comes out at −4.62 eV, so neither is given as a value.", "Part of Sn 5p lies far down, among the s bands, which pull its lower mark down to −13.0 eV, and can pull its centre too, which comes out at −4.40 eV, so neither is given as a value.", "Part of Ge 4p lies far down, among the s bands, which pull its lower mark down to −13.6 eV, and can pull its centre too, which comes out at −7.08 eV, so neither is given as a value.", "Within 1.5 eV of the Fermi level the density of states, per eV and atom and averaged over about 0.1 eV, is highest (0.78) at the lower end of that range. Within 1.5 eV of the Fermi level it is lowest (0.020) at +0.15 eV.", "The remaining notes are on the crystal's structure and ground state.", "The ground state's bands, in r²SCAN+rVV10, touch or overlap only slightly, and that functional can close a real gap."]}, "run_times": {"this_property": ["Our DFT code, r²SCAN+rVV10 single point with density of states (18 atoms, 243 k-points, 1,734-point k-mesh for the density of states): 5.4 min on 16 vCPUs (Intel Xeon)."]}}